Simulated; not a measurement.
{"material": "amorphous Hf₀.₈Ba₀.₂O₁.₈ on 4H-SiC", "family": "amorphous insulators on GaN and silicon carbide", "design": {"channel": "4H-SiC", "host": "Hf", "guest": "Ba", "share": 0.2, "nitrogen": 0}, "what": "band alignment of amorphous Hf₀.₈Ba₀.₂O₁.₈ on 4H-SiC(0001)", "method": "The line-up is the mean of 10 stacks in r²SCAN, and the insulator's edges are the median of 6 vibrating cells in dielectric-dependent PBE0. All were quenched with the learned potential PET-MAD. The channel's edges are HSE06's, with spin–orbit coupling. The code is our DFT code, but for the channel's lattice and spin–orbit shift and the permittivity, which are VASP's. The interfaces are abrupt, with no interlayer. A stack has a gap if r²SCAN gives it over 0.3 eV at its one k-point. The others are averaged in, and the barriers are unsound if they are the majority. The optical permittivity is from r²SCAN in VASP.", "check_against_measurements": {"summary": "Barriers for holes were compared with 18 photoemission values from three groups, mostly of simple oxides on GaN. A change of insulator within one group's values was 0.63 eV off, against 1.03 eV for predicting no change, but among the metal oxides alone it was hardly better than predicting no change. Barriers for electrons failed the same check (1.6 eV off, no better than no change), and oxynitrides, the interface's own dipole and the other properties are unchecked.", "properties": {"barrier for holes": {"bar": "missed, with an error in a change of 0.63 eV, where 0.5 was allowed and predicting no change gives 1.03", "least_change_taken_as_resolved": "0.65 eV"}}, "failed": {"barrier for electrons": "an error in a change of 1.63 eV, against a bar of 0.50 and 1.60 for predicting no change"}}, "known_limit": "Against 12 measured cases on GaN and SiC, ten of this method's conduction edges were within about 0.8 eV, as often high as low. MgO's was about 3 eV too low, and that of an oxide of Al and Ti 1.5 eV too high. So a change in the barrier for electrons between insulators was no better than predicting none.", "caveats": ["By our own rule, a cell is partly crystallised if its cations' strongest Bragg peak is over half a perfect crystal's. Glassy ones have 0.15 to 0.4 of it, and some lie between.", "The hybrid's gaps of these glasses can miss those of real films by about 2 eV either way. Silica's is 9.9 eV against a measured 8.9 (Afanas'ev and Stesmans, 2000), and MgO's barriers on GaN are 2.3 eV for holes and 0.1 for electrons, against a measured 1.2 and 2.8 (Supardan and colleagues, 2019)."], "against_photoemission": "This very pair wasn't compared. In the check's HfO₂ on 4H-SiC, the insulator's conduction edge over the channel's valence edge is 0.23 eV above one group's measured value, and the barrier for holes is 0.57 eV above one group's measured value. This design may miss by another amount.", "percent_of_stacks_with_a_gap": 100.0, "channel_gap_ev": 3.137, "values": {"electron_barrier_ev": 0.825, "hole_barrier_ev": 2.195, "insulator_gap_ev": 6.157, "density_g_cm3": 7.847, "optical_permittivity": 3.742}, "standard_errors_of_sampling": {"electron_barrier_ev": 0.146, "hole_barrier_ev": 0.123, "insulator_gap_ev": 0.092, "density_g_cm3": 0.06, "optical_permittivity": 0.031}, "partly_crystallised_but_counted_with_the_rest": {"stacks": "0 of 10", "cells_of_the_glass": "0 of 6"}, "definitions": "The barrier for holes is the channel's valence edge less the insulator's, and that for electrons is the insulator's conduction edge less the channel's. By our own rule, the glass's valence edge passes over one filled level for every 20 anions, which in oxides usually puts it 0.2 to 0.7 eV under the highest, and with nitrogen can put it further. Its conduction edge passes over up to as many empty levels that are spread over fewer than ten atoms.", "run_times": ["r²SCAN and HSE06 on the channel's crystal in our DFT code (8 atoms): 8 s on 16 vCPUs (Intel Xeon).", "melt, quench and vibrations of the glass with PET-MAD, 6 runs (98 atoms): 853 to 956 s each on 4 vCPUs (Intel Xeon).", "r²SCAN relaxation of the glass in our DFT code, 6 runs (98 atoms): 169 to 1,075 s each on 16 vCPUs (AMD EPYC, Intel Xeon).", "levels of the glass in our DFT code, once with HSE06 and twice with dielectric-dependent PBE0, 6 runs (98 atoms): 490 to 875 s each on 16 vCPUs (AMD EPYC, Intel Xeon).", "melt and quench of the insulator on the channel with PET-MAD, 10 runs (278 atoms): 714 to 2,203 s each on 16 vCPUs (AMD EPYC, Intel Xeon).", "r²SCAN relaxation of the stack in our DFT code, 10 runs (374 atoms): 234 to 487 s each on 16 vCPUs (AMD EPYC, Intel Xeon)."]}